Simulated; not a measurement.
{"formula": "ScMgSn", "space_group": "Pnma", "property": "Mössbauer parameters", "of": {"nucleus": "119Sn"}, "method": {"name": "r²SCAN", "program": "dft", "known_error": "In our tests its isomer shifts missed 27 measured ones by 0.12 mm/s on average, and its splittings were typically a quarter off, and too large for tin(II)."}, "notes": ["The parameters are for atoms at rest. Velocities are for the γ ray of 23.87 keV. The splitting has the sign of eQVzz, for the excited level's tabulated quadrupole moment Q of −132 mb (Stone, IAEA, INDC(NDS)-0833, 2021).", "The hyperfine field rests on the calculated magnetic order, leaves out its orbital and dipolar parts, and isn't given as a value. At Sb in Pd₂MnSb it was 15% too large (Phys. Rev. C 13, OSTI 7362589).", "The isomer shift is against CaSnO₃ or SnO₂, from the density at the nucleus by a straight line that is fitted to the measured shifts of 27 sites. How well it ranks similar crystals hasn't been tested.", "Spin–orbit coupling is left out, which can move the gradients at and beside Sn. In our tests it moved some heavy elements' by next to nothing, and Bi's in Bi₂Se₃ by over half.", "The gradients are those of the magnetic state, whose order, uneven filling of the orbitals or slight distortion can give a site a gradient or an asymmetry that the structure's symmetry forbids."], "caution": "The crystal's structure or ground state is in some doubt; see the notes after the results.", "structure": {"cell": {"a": 7.166, "b": 4.339, "c": 8.824}, "sites": [["Sc", "4c", 0.0383, 0.25, 0.1739], ["Mg", "4c", 0.1449, 0.25, 0.5593], ["Sn", "4c", 0.2483, 0.25, 0.87]], "relaxed_in": "r²SCAN", "starting_structure": "a calculated one from the Alexandria database"}, "values": {"sites": {"Sn": {"isomer_shift_mm_per_s": 1.78, "quadrupole_splitting_mm_per_s": -0.77, "Vzz_1e21_V_per_m2": 9.22, "asymmetry": 0.13, "Vzz_axis": "at 18° to its shortest bond (to Mg)", "contact_hyperfine_field_T": null}}}, "ground_state": {"method": "r²SCAN", "program": "dft", "energy_above_hull_meV_per_atom": 47, "magnetic_order": "ferromagnetic"}, "notes_on_the_results": {"notes": ["At Sn the calculation gives a contact hyperfine field of +0.4 T, counted as positive along the crystal's net spin moment.", "By Löwdin's projections, Sn's valence shell holds 1.55 s and 3.96 p electrons, of which the p orbital along the axis of Vzz holds 1.29 electrons, and the two across it 1.33 each on average. These counts move charge from anions to cations, so they compare only between sites with like neighbours, and to about 0.03 electron. In our tests an imbalance of under 0.2 electron followed the gradient poorly. In a few test crystals an s electron was worth about +3.6 mm/s of shift, and a p electron −0.4.", "The remaining notes are on the crystal's structure and ground state.", "The crystal lies 47 meV per atom above another structure of this formula, one from our own calculations in space group I4/mmm.", "DFT often gives a metal weak moments that the real one lacks, so this one's may not be real."]}, "run_times": {"this_property": ["r²SCAN single point with electric field gradients, 2 runs (12 atoms, spin-polarised): 32 s (320 k-points) and 67 s (720 k-points) on 16 vCPUs (AMD EPYC).", "r²SCAN single point (12 atoms, 320 k-points, spin-polarised): 39 s on 16 vCPUs (AMD EPYC).", "Together these used 37 vCPU-minutes."]}}